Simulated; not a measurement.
{"formula": "Sc2S3", "space_group": "C2/c", "property": "Seebeck coefficient against doping and temperature", "of": {"carriers": "electrons"}, "method": {"name": "Boltzmann equation at a constant relaxation time, on HSE06's bands with spin–orbit coupling, as our own script fitted them to its levels and r²SCAN's", "program": "The DFT code and BoltzTraP2 26.3.1", "known_error": "In our only tests with gaps over 1 eV in r²SCAN, on three oxides and TiCoSb, whose gaps reach 2.2 eV, it fell short of all 14 measured coefficients, typically by a third."}, "notes": ["BoltzTraP2 interpolated the bands from 328 k-points that symmetry leaves distinct, and misses further points near the edges by about 1 meV.", "Each mass is that of one parabolic band with as many electrons and the same conductivity or Seebeck coefficient.", "The values without an axis are for grains of all orientations side by side. In so low a symmetry the axes are the conductivity's principal ones, which are found anew at each doping and temperature.", "While one sign of carrier conducts, the coefficient depends on how the relaxation time changes with energy, and not on its length. The second set of values has scattering in proportion to the density of states, which in doped crystals missed measurements by more, nearly always falling short, and sometimes had the wrong sign.", "Doping only moves the Fermi level in the static crystal's bands, which is crude at 10²¹ per cm³. Phonon drag and polarons are left out, and whether the crystal can be so doped or so heated isn't calculated.", "The remaining notes are on the crystal's structure and ground state.", "The gap in r²SCAN is typically 20 to 30% too narrow, by our tests."], "caution": "Some of these results are doubtful; see the notes after them.", "structure": {"cell": {"a": 6.487, "b": 10.964, "c": 6.362, "beta": 109.91}, "sites": [["Sc", "4e", 0, 0.2435, 0.25], ["Sc", "4e", 0, 0.588, 0.25], ["S", "4c", 0.25, 0.25, 0], ["S", "8f", 0.2307, 0.4117, 0.5001]], "relaxed_in": "r²SCAN", "starting_structure": "a calculated one from the Alexandria database"}, "values": {"net_doping_per_cm3": [1e+18, 1e+19, 1e+20, 1e+21], "seebeck_coefficient_microvolt_per_K": {"300 K": [-433, -244, -124, -39], "600 K": [-580, -386, -215, -76], "900 K": [-657, -459, -271, -108]}, "seebeck_coefficient_with_scattering_by_density_of_states_microvolt_per_K": {"300 K": [-364, -175, -23, -22], "600 K": [-466, -271, -103, -39], "900 K": [-543, -346, -166, -56]}, "seebeck_coefficient_by_axis_microvolt_per_K": {"best conducting": {"300 K": [-428, -238, -110, -39], "600 K": [-564, -370, -201, -75], "900 K": [-644, -447, -260, -105]}, "second": {"300 K": [-429, -239, -110, -43], "600 K": [-562, -367, -196, -82], "900 K": [-639, -442, -256, -114]}, "third": {"300 K": [-486, -306, -203, -36], "600 K": [-664, -467, -274, -73], "900 K": [-706, -508, -309, -107]}}, "conductivity_over_relaxation_time_1e18_per_ohm_m_s": {"300 K": [0.064, 0.63, 5.8, 46], "600 K": [0.057, 0.56, 5.4, 44], "900 K": [0.051, 0.51, 4.9, 41]}, "conductivity_over_relaxation_time_by_axis_1e18_per_ohm_m_s": {"best conducting": {"300 K": [0.097, 0.95, 8.1, 54], "600 K": [0.078, 0.77, 7.0, 52], "900 K": [0.065, 0.65, 6.2, 49]}, "second": {"300 K": [0.079, 0.78, 6.7, 44], "600 K": [0.063, 0.63, 5.7, 42], "900 K": [0.052, 0.52, 4.9, 39]}, "third": {"300 K": [0.017, 0.17, 2.7, 40], "600 K": [0.029, 0.29, 3.4, 39], "900 K": [0.035, 0.35, 3.7, 37]}}, "undoped_seebeck_coefficient_microvolt_per_K": {"900 K": -409}, "undoped_seebeck_coefficient_with_scattering_by_density_of_states_microvolt_per_K": {"900 K": -404}, "undoped_seebeck_coefficient_by_axis_microvolt_per_K": {"best conducting": {"900 K": -353}, "second": {"900 K": -596}, "third": {"900 K": -280}}, "undoped_conductivity_over_relaxation_time_1e18_per_ohm_m_s": {"900 K": 3.8e-05}, "undoped_conductivity_over_relaxation_time_by_axis_1e18_per_ohm_m_s": {"best conducting": {"900 K": 5e-05}, "second": {"900 K": 3.5e-05}, "third": {"900 K": 3e-05}}, "undoped_carriers_of_each_sign_per_cm3": {"900 K": 510000000000000.0}, "fermi_level_above_the_conduction_band_bottom_eV": {"300 K": [-0.06, 0.0, 0.11, 0.3], "600 K": [-0.2, -0.07, 0.07, 0.29], "900 K": [-0.36, -0.18, 0.01, 0.27]}, "conductivity_mass_in_electron_masses": {"300 K": [0.44, 0.45, 0.49, 0.61], "600 K": [0.5, 0.5, 0.53, 0.64], "900 K": [0.56, 0.56, 0.57, 0.68]}, "seebeck_mass_in_electron_masses": {"300 K": [0.63, 0.65, 1.0, 1.3], "600 K": [0.98, 1.0, 1.2, 1.3], "900 K": [1.2, 1.2, 1.2, 1.3]}, "highest_power_factor_over_relaxation_time_1e10_W_per_m_K2_s": {"300 K": 13, "600 K": 33, "900 K": 53}, "doping_at_that_power_factor_per_cm3": {"300 K": 3e+20, "600 K": 4e+20, "900 K": 5e+20}, "seebeck_coefficient_at_that_power_factor_microvolt_per_K": {"300 K": -89, "600 K": -133, "900 K": -151}, "with_a_coefficient_of_at_least_100_microvolt_per_K": {"highest_power_factor_over_relaxation_time_1e10_W_per_m_K2_s": {"300 K": 12}, "doping_at_that_power_factor_per_cm3": {"300 K": 2e+20}, "seebeck_coefficient_at_that_power_factor_microvolt_per_K": {"300 K": -101}}, "gap_of_these_bands_eV": 1.92}, "ground_state": {"method": "r²SCAN", "program": "dft", "energy_above_hull_meV_per_atom": 29, "magnetic_order": "none"}, "notes_on_the_results": {"notes": ["The bands are r²SCAN's, corrected by a fit to HSE06's own levels at 46 k-points. Near the edges the fit misses a point that is left out of it by about 3 meV, on average.", "The bands have a gap of 1.92 eV, against a gap of 1.33 eV in r²SCAN with spin–orbit coupling.", "Within 0.3 eV of their bottom, the conduction bands have minima at the zone-boundary point k = (0, 1, 0) (one valley) and at the zone-boundary point k = (0.5, 0.5, −0.5) (2 valleys, 0.13 eV higher). Here k is in the reciprocal axes of the conventional cell. Valleys with a barrier of under 15 meV between them count as one.", "The undoped values hang on the gap, and the coefficient above all on the assumption that electrons and holes have the same relaxation time. At 900 K they hold only for a perfect crystal, since a real one's defects can outnumber so few carriers. At 900 K the coefficient can be tens of μV/K off, since the sums count no state over 18 kT from the Fermi level. At 300 and 600 K the gap is too wide for the sums to give them.", "The highest power factor is sought among the dopings of 10¹⁷ to 10²¹ per cm³ that give the coefficient the carriers' own sign, and leave the Fermi level within 0.5 eV of the gap. At 300 K its coefficient is under 100 μV/K in size, so the carriers' own conduction of heat would leave a poor thermoelectric.", "The remaining notes are on the crystal's structure and ground state.", "The crystal lies 29 meV per atom above another structure of this formula, one from the Materials Project in space group Fddd."]}, "run_times": {"this_property": ["r²SCAN+SOC single point with band energies, 7 runs (10 atoms, 48 k-points): from 4 s (bands at 4 k-points) to 27 s (bands at 102 k-points) on 16 vCPUs, summing to 1.7 min.", "Gaussian-process model of a hybrid's correction to the bands, 3 runs: 1 to 2 s each on 4 vCPUs (AMD EPYC), summing to 4 s.", "HSE06+SOC single point with band energies, 2 runs (10 atoms, 3×3×3 k-mesh, light settings): 49 s (bands at 20 k-points) and 77 s (bands at 16 k-points) on 16 vCPUs.", "BoltzTraP2, band interpolation and Boltzmann transport (10 atoms, 7 bands, 328 irreducible k-points): 5 s on 4 vCPUs (AMD EPYC).", "BoltzTraP2, band interpolation and search for valleys (10 atoms, 7 bands, 328 irreducible k-points): 5 s on 4 vCPUs (AMD EPYC).", "Together these used 61 vCPU-minutes."]}}